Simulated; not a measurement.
{"formula": "YVFe11", "space_group": "Imm2", "property": "magnetocrystalline anisotropy and orbital moments", "method": {"name": "r²SCAN with spin–orbit coupling, in the projected form, by second variation, summed by tetrahedra, without the spins' canting", "program": "dft", "known_error": "On 20 ferromagnetic metals in our tests, given their measured structures and orders, it had the measured easy direction for 16 and the anisotropy constant within a factor of two for 10, but another order can reverse its sign. r²SCAN has no unique form for spins that can tilt. On 60 random magnets with small cells, in the DFT code but with smearing, older PAW data and coarser k-meshes, the spin–orbit part in its multicollinear form, which we trust less, differed from the projected form's by a median of 21%, and had the other sign for 6."}, "notes": ["The anisotropy field is 2K/M, the magnetic hardness is √(K/μ₀M²), and the bound on the energy product is for a coercivity as large as that field.", "The anisotropy is for 0 K, and includes the dipolar energy. We haven't tested the orbital moments against measurements.", "The remaining notes are on the crystal's structure and ground state.", "r²SCAN puts the magnetic metals Cr, Fe and Co too low in energy beside many of their compounds, so one that has been made can seem unstable, most of all where that element is among its competing phases.", "r²SCAN can give a metal moments that are too large, or that the real one lacks, and can choose the wrong order."], "values": {"anisotropy_constant_MJ_per_m3": 0.32, "anisotropy_energy_meV_per_magnetic_atom": 0.028, "easy_axis": "c", "hard_axis": "a", "direction_is_clear_of_the_k_point_error": true, "anisotropy_field_T": 0.47, "magnetic_hardness_parameter": 0.37, "bound_on_the_energy_product_kJ_per_m3": 455, "spin_magnetisation_T": 1.68, "orbital_moments_μB": {"spins along c": {"Y": -0.007, "V": -0.029, "Fe1": 0.044, "Fe2": 0.042, "Fe3": 0.046, "Fe4": 0.044, "Fe5": 0.049, "Fe6": 0.04}, "spins along b": {"Y": -0.007, "V": -0.03, "Fe1": 0.042, "Fe2": 0.042, "Fe3": 0.044, "Fe4": 0.048, "Fe5": 0.041, "Fe6": 0.039}}}, "structure": {"cell": {"a": 4.804, "b": 8.451, "c": 8.524}, "sites": [["Y", "2a", 0, 0, 0], ["V", "2a", 0, 0, 0.3712], ["Fe", "2a", 0, 0, 0.645], ["Fe", "2b", 0, 0.5, 0.2743], ["Fe", "2b", 0, 0.5, 0.7352], ["Fe", "4d", 0, 0.288, 0.5081], ["Fe", "4d", 0, 0.3561, 0.0082], ["Fe", "8e", 0.2513, 0.2511, 0.2555]], "relaxed_in": "r²SCAN", "starting_structure": "a calculated one from the Materials Project"}, "ground_state": {"method": "r²SCAN", "program": "dft", "energy_above_hull_meV_per_atom": 27, "magnetic_order": "ferrimagnetic"}, "notes_on_the_results": {"notes": ["In the calculated order, spins are opposed in all of the Fe1–V pairs at 2.33 Å and in none of the Fe6–Fe6 pairs at 2.39 Å. An element's sites are numbered as they come in the structure. The real crystal's pattern can be another.", "Spin–orbit coupling is added to the collinear state by second variation. In r²SCAN the spin moments within atomic spheres are Y −0.38, V −1.93, Fe1 2.77, Fe2 2.77, Fe3 2.71, Fe4 2.83, Fe5 2.92, Fe6 2.57 μB. The magnetic atoms are taken to be those of V, Fe1, Fe2, Fe3, Fe4, Fe5 and Fe6.", "The easiest direction is c. Spins along b cost 0.0284 meV per magnetic atom more, and along a, the hardest, 0.0344. The barrier between the first two is K = 0.316 MJ/m³, to within about 0.026 from the k-points and how they are summed.", "In meV per magnetic atom, the energy along b less that along c is made of +0.0124 from spin–orbit coupling in second variation with smearing, +0.0020 from removing the smearing and +0.0141 from the dipolar fields between the atoms (without a sample's shape). Half the change in each element's spin–orbit energy is Y +0.0021, V +0.0014, Fe +0.0090. That splits what two elements cause together equally between them, and would add up to the first part if second order were exact.", "Orbital moments are means over a site's atoms, projected on orthogonalised (Löwdin) atomic orbitals, in second variation, and positive where parallel to the atom's spin.", "The dipolar part is summed over the spin density of the run without spin–orbit coupling. It leaves out each atom's field on itself, taking an atom to be all the points that lie nearest to it. With touching spheres as the atoms, it would be +0.0145 meV per magnetic atom, in place of +0.0141.", "In its projected form, r²SCAN sees the spin density only along the direction that is being tested, so a tilt of the spins away from that direction has no exchange field. Symmetry lets the spins cant when they lie along some of these directions. The projected form leaves out the energy of that canting, which can exceed the whole anisotropy, and reverse its sign.", "The finest k-mesh has 2,592 points. The directions' energies are summed on it by tetrahedra, which have no smearing but converge more slowly with the k-mesh. The density, the spin and orbital moments and the elements' shares have a Gaussian smearing of 0.1 eV. The PAW data and the cutoff, of 561 eV, are the defaults of the DFT code."]}, "run_times": {"this_property": ["r²SCAN single point (13 atoms, 324 k-points, spin-polarised): 42 s on 8 vCPUs (Intel Xeon).", "NumPy and SciPy, dipolar sum over the spin density: 4 s on 8 vCPUs (Intel Xeon).", "r²SCAN single point with force-theorem magnetic anisotropy, continued from the converged state (13 atoms, 324 k-points, 2,592-point k-mesh for the non-self-consistent bands, spin-polarised): 8.8 min on 8 vCPUs (Intel Xeon).", "Together these used 77 vCPU-minutes."]}}